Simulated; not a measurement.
{"formula": "NiSO4", "space_group": "P2_1/m", "property": "magnetic ordering temperature, exchange couplings and magnons", "method": {"name": "r²SCAN+U+rVV10 (U = 2.4 eV on Ni) fit to collinear orders' energies, with a classical Monte Carlo", "program": "The DFT code and UppASD 6.0.2", "known_error": "On oxides and fluorides with a U it was mostly too low, and came within a quarter of the measured ordering temperature for 7 of 9 in our first test but only 1 of 11 in a second, where it gave 0.1 to 2 times the measured one, and it was far too high for a ferromagnetic iodide."}, "notes": ["These values belong to the calculated collinear order, which may well not be the real one, and another order would have others.", "The couplings are from the energies of collinear orders, with the relaxed crystal held. 17 runs were made, in cells of up to 24 atoms. The k-meshes have 32 to 60 points.", "The model leaves out anisotropy, which can hold a collinear order against a small gain.", "The Curie–Weiss temperature is much rougher than an ordering temperature, and can have the wrong sign where couplings compete.", "A coupling's neighbours are the number of such pairs that an atom of its first site has, on average.", "With the same couplings, quantum spins S would have mean-field and Curie–Weiss temperatures (S + 1)/S times as large as these classical ones.", "With a U the couplings and magnons may still be too strong. Classical spins order too low, which can hide that in the temperature.", "The remaining notes are on the crystal's structure and ground state.", "In our tests on oxides of divalent Mn or Ni, the gap in r²SCAN with a U was mostly too narrow, by up to 1.8 eV.", "r²SCAN+U+rVV10 can choose the wrong magnetic order, or give one to a crystal that really has none."], "caution": "Some of these results are doubtful; see the notes after them.", "structure": {"cell": {"a": 4.548, "b": 6.551, "c": 4.669, "beta": 99.59}, "sites": [["Ni", "2a", 0, 0, 0], ["S", "2e", 0.3856, 0.25, 0.8233], ["O", "2e", 0.2809, 0.25, 0.1184], ["O", "2e", 0.718, 0.25, 0.857], ["O", "4f", 0.2638, 0.0602, 0.6845]], "relaxed_in": "r²SCAN+U+rVV10 (U = 2.4 eV on Ni)", "starting_structure": "a calculated one from the Open Quantum Materials Database"}, "values": {"neel_temperature_K": null, "mean_field_temperature_K": null, "curie_weiss_temperature_K": -9.7, "model_keeps_the_order": false, "magnon_bandwidth_meV": null, "mean_spins_with_what_they_induce_μB": {"Ni": 2.0}, "chief_couplings": [{"pair": "Ni–Ni", "distance_Å": 3.28, "neighbours": 2, "spins": "opposed", "J_meV": -0.31}, {"pair": "Ni–Ni", "distance_Å": 4.55, "neighbours": 2, "spins": "parallel", "J_meV": 0.14}, {"pair": "Ni–Ni", "distance_Å": 5.61, "neighbours": 4, "spins": "opposed", "J_meV": -0.54}, {"pair": "Ni–Ni", "distance_Å": 5.95, "neighbours": 2, "spins": "parallel", "J_meV": -0.02}]}, "measured": ["Measured on NiSO4 (Cmcm): Curie-Weiss temperature -79 K (magnetic susceptibility).", "Measured on NiSO4 (orthorhombic, Cmcm): Curie-Weiss temperature -82 K."], "ground_state": {"method": "r²SCAN+U+rVV10", "program": "dft", "energy_above_hull_meV_per_atom": 122, "magnetic_order": "antiferromagnetic"}, "notes_on_the_results": {"notes": ["They are fitted to E = −Σ J e·e over pairs of unit vectors, so a positive J favours parallel spins. There are 7 couplings, out to 6.6 Å, which take in those of longer bonds. Of the couplings, 3 are too small to tell from none, and taken as none. The fit misses the energies by 0.01 meV per spin, where those energies span 2.8 meV per spin.", "All of one atom's couplings add up to: Ni +3.02 meV. In such a sum each counts as positive where it favours this order. In the model, parallel spins lie 2.8 meV per spin above this order, with the structure held.", "Cooled in UppASD, the model ends in another collinear order, 0.03 meV per spin below this order. That gain is 2.0% of the cooled state's energy. In that state the Ni–Ni pairs at 5.95 Å that are parallel in this order have a mean cosine of −1.00.", "In a classical Monte Carlo (UppASD) the cooled state orders at 7.7 K, against 12 K in mean field. Since that state isn't the collinear order that was calculated, neither of its temperatures is given as a value. In one direction its order has next to no stiffness, since its layers or chains are hardly coupled or since couplings cancel, and a lone layer or chain of such spins never quite orders. So the Monte Carlo's figure is only an estimate: the temperature at which the order spreads across the finite sample that was simulated, or across one of its layers. Whether and where the real crystal orders would depend on its anisotropy and on quantum fluctuations, which are left out.", "The remaining notes are on the crystal's structure and ground state.", "The crystal lies 122 meV per atom above another structure of this formula, a measured one (COD 2310561) in space group Cmcm."]}, "run_times": {"this_property": ["r²SCAN+U+rVV10 single point, 2 runs (12 atoms, 60 k-points, spin-polarised): 14 to 16 s each on 4 vCPUs (Intel Xeon).", "r²SCAN+U+rVV10 single point, 15 runs (24 atoms, spin-polarised): from 5 s to 17 s (both of those: 36 k-points) on 16 vCPUs, summing to 2.6 min.", "UppASD, classical Heisenberg Monte Carlo temperature scan with the model's ground state (2 spins and 10 couplings per cell, supercells of some thousands of spins): 24 s on 16 vCPUs (Intel Xeon).", "Together these used 51 vCPU-minutes."]}}